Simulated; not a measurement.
{"material": "amorphous Al₇₄Si₁₉B₇ oxynitride with 44% N", "family": "silicate glasses and oxynitrides", "design": {"base": "Al", "second": "Si", "second_percent": 19, "third": "B", "third_percent": 7, "fourth": null, "fourth_percent": 0, "nitrogen": 44}, "nominal_atomic_percent": {"Al": 32.07, "B": 3.03, "N": 24.93, "O": 31.73, "Si": 8.23}, "method": "One cell of this glass, which learned potentials quenched from the melt and DFT then relaxed. One cell's values scatter about the glass's. Springs kept the hot anions from pairing. So fast a quench leaves more disorder than a real glass has, and the composition may really crystallise or unmix. VASP then calculated the cells in r²SCAN+rVV10 at one k-point, without spin. A cell counts as relaxed if no force is over 0.15 eV/Å. A learned potential proposes how the ions follow a strain or a field, and directions in which it slides are pinned. That can leave one cell's modulus a fifth too high. The moduli are Voigt's averages, an upper bound. Neighbours are counted within 1.32 times the cation's usual distance to its three nearest anions, and their means are over the cations. The mean bond length averages each kind of bond's median. The formation energy is from the elements' crystals and molecules, whose runs had their own cutoff and k-meshes, with no correction. The electrons' responses are plain r²SCAN's. The spectrum is of independent electrons on a finer mesh, with the empty bands raised by HSE06's shift. Tauc's line is fitted where α is 30,000 to 200,000 per cm, and no gap is given where it ends well below the cells' lowest transitions. The index is at 633 nm, from ε∞ in a finite field, with that spectrum's dispersion.", "check_against_measurements": {"summary": "Against measurements on dense films and bulk glasses of oxides and oxynitrides, this method's mean error, and its root-mean-square error in a change, were: density 1% low and 5% (45 cases); Young's modulus 18% low and 21% (29 cases); index 1% high and 3% (34 cases); dielectric constant κ 3% low and 37% (76 cases); Tauc gap 13% low and 23% (31 cases, and 1 with no value). Over amorphous materials of all sorts, they were 1% high and 2% for 50 bond lengths, and 1% high and 13% for 53 coordination numbers. No formation energy or thermal conductivity was compared.", "properties": {"density": {"bar": "met", "least_change_taken_as_resolved": "12%"}, "Young's modulus": {"bar": "missed, with an error in a change of 21% (23% among films), against a bar of 11% and 64% for predicting no change", "least_change_taken_as_resolved": "26%"}, "refractive index": {"bar": "missed, with an error in a change of 4.1% among films, against a bar of 3.5% and 19% for predicting no change", "least_change_taken_as_resolved": "7%"}, "dielectric constant κ": {"bar": "missed, with an error in a change of 37% (45% among films), against a bar of 15% and 90% for predicting no change", "least_change_taken_as_resolved": "45%"}, "Tauc gap": {"bar": "missed, with an error in a change of 23%, against a bar of 9% and 39% for predicting no change", "least_change_taken_as_resolved": "26%"}, "mean bond length": {"bar": "missed, with an error in a change of 2.7% among films, against a bar of 2% and 22% for predicting no change", "least_change_taken_as_resolved": "4%"}, "mean coordination number": {"bar": "missed, with an error in a change of 13% (15% among films), against a bar of 10% and 69% for predicting no change", "least_change_taken_as_resolved": "17%"}}}, "atoms_in_the_cell": {"Al": 31, "B": 3, "N": 24, "O": 31, "Si": 8}, "density_g_per_cm3": 2.958, "youngs_modulus_gpa": 180.333, "mean_coordination": 4.095, "mean_bond_length_angstrom": 1.794, "formation_energy_ev_per_atom": -2.25, "bulk_modulus_gpa": 136.888, "shear_modulus_gpa": 70.419, "failures": [], "structure_from_the_learned_potential": {"cubic_cell_side_angstrom": 10.275, "positions_angstrom": {"Al": [[9.839, 8.731, 3.323], [1.613, 7.527, 0.511], [7.774, 6.338, 9.203], [1.106, 10.025, 5.913], [8.894, 4.18, 8.122], [1.864, 7.383, 4.901], [3.011, 1.195, 7.94], [8.32, 10.253, 6.754], [4.859, 3.768, 7.15], [0.09, 4.982, 4.535], [4.882, 6.54, 8.748], [3.128, 4.623, 4.464], [8.473, 2.292, 0.061], [6.424, 5.197, 4.921], [0.192, 2.238, 6.445], [7.618, 2.705, 5.68], [6.566, 8.033, 6.686], [3.475, 0.054, 0.148], [7.036, 8.816, 2.086], [9.669, 9.981, 1.02], [5.842, 1.156, 8.576], [6.867, 9.068, 9.532], [4.874, 7.094, 4.118], [1.516, 4.914, 2.306], [5.128, 1.1, 2.898], [6.022, 3.886, 9.921], [6.633, 6.028, 1.825], [9.474, 7.043, 6.52], [8.038, 1.192, 3.448], [0.951, 2.198, 9.536], [2.914, 4.764, 9.771]], "B": [[9.086, 3.371, 2.808], [8.302, 6.69, 3.872], [1.926, 9.177, 2.055]], "N": [[9.131, 6.252, 4.956], [1.916, 5.246, 8.276], [2.815, 10.019, 6.616], [5.579, 7.551, 2.478], [6.691, 2.168, 9.803], [3.477, 8.115, 4.629], [4.667, 4.674, 8.799], [5.662, 4.587, 1.309], [3.025, 8.765, 1.172], [1.615, 2.425, 7.701], [4.799, 5.222, 3.986], [8.251, 7.957, 3.234], [3.138, 3.712, 2.746], [4.461, 10.139, 8.897], [9.589, 0.282, 2.916], [6.513, 7.499, 8.487], [0.623, 8.602, 1.673], [2.271, 3.218, 0.177], [10.142, 4.273, 2.831], [6.382, 3.898, 6.138], [1.756, 5.79, 4.025], [0.546, 4.033, 6.001], [3.55, 7.482, 7.851], [5.274, 9.283, 6.426]], "O": [[4.363, 6.814, 0.125], [2.123, 0.718, 9.536], [5.614, 2.71, 3.255], [8.339, 8.472, 6.549], [0.974, 1.298, 4.902], [3.876, 1.271, 1.495], [9.85, 1.065, 10.241], [7.694, 0.924, 5.348], [0.625, 8.731, 4.754], [6.136, 6.871, 5.448], [4.604, 2.065, 7.603], [5.678, 9.137, 0.63], [2.026, 10.067, 3.058], [3.294, 4.092, 6.176], [9.077, 6.034, 7.945], [10.039, 0.393, 6.855], [1.061, 7.234, 6.606], [1.288, 1.946, 2.182], [8.784, 2.749, 7.005], [4.302, 0.484, 4.253], [7.439, 4.628, 9.085], [1.993, 5.857, 0.877], [7.669, 6.7, 0.613], [7.251, 0.011, 8.207], [7.413, 5.639, 3.421], [8.106, 9.318, 0.585], [1.16, 7.735, 9.152], [6.693, 0.241, 2.738], [9.709, 3.326, 9.439], [8.492, 2.888, 4.077], [8.473, 2.594, 1.843]], "Si": [[2.7, 2.521, 1.604], [4.596, 7.99, 1.171], [4.899, 4.064, 2.689], [0.847, 0.924, 3.316], [1.942, 6.912, 7.994], [4.032, 9.591, 5.283], [4.039, 9.088, 7.612], [1.822, 4.042, 7.086]]}}, "structure_relaxed_by_dft": {"cubic_cell_side_angstrom": 10.264, "positions_angstrom": {"Al": [[9.789, 8.68, 3.318], [1.571, 7.517, 0.449], [7.759, 6.409, 9.263], [1.098, 9.976, 5.947], [8.832, 4.225, 8.197], [1.827, 7.391, 4.829], [2.992, 1.233, 7.879], [8.345, 10.242, 6.755], [4.932, 3.761, 7.208], [0.135, 5.015, 4.395], [4.881, 6.525, 8.781], [2.899, 4.518, 4.52], [8.472, 2.25, 0.051], [6.32, 5.142, 4.963], [0.331, 2.285, 6.283], [7.74, 2.788, 5.67], [6.571, 8.012, 6.688], [3.587, 0.022, 0.154], [6.974, 8.799, 2.135], [9.583, 9.924, 0.991], [5.881, 1.188, 8.528], [6.64, 9.154, 9.532], [4.791, 7.026, 4.188], [1.531, 4.917, 2.198], [5.107, 1.098, 2.925], [6.004, 3.903, 9.988], [6.582, 6.007, 1.894], [9.465, 7.03, 6.523], [8.037, 1.223, 3.436], [0.946, 2.164, 9.492], [2.864, 4.722, 9.711]], "B": [[9.089, 3.393, 2.738], [8.257, 6.644, 3.919], [1.868, 9.124, 2.007]], "N": [[9.143, 6.197, 4.972], [1.87, 5.232, 8.202], [2.832, 10.012, 6.651], [5.523, 7.51, 2.569], [6.699, 2.199, 9.768], [3.444, 8.118, 4.662], [4.644, 4.66, 8.842], [5.613, 4.562, 1.384], [2.972, 8.717, 1.135], [1.614, 2.463, 7.659], [4.675, 5.168, 4.067], [8.194, 7.917, 3.285], [3.07, 3.688, 2.738], [4.663, 10.022, 8.934], [9.545, 0.244, 2.898], [6.483, 7.526, 8.505], [0.558, 8.559, 1.627], [2.222, 3.197, 0.171], [10.117, 4.319, 2.696], [6.46, 3.886, 6.223], [1.741, 5.892, 3.836], [1.046, 3.931, 5.564], [3.551, 7.472, 7.88], [5.287, 9.274, 6.398]], "O": [[4.453, 6.826, 0.167], [2.257, 0.715, 9.469], [5.57, 2.704, 3.313], [8.344, 8.461, 6.539], [0.991, 1.22, 4.869], [3.871, 1.264, 1.504], [9.862, 1.011, 10.198], [7.773, 1.002, 5.386], [0.589, 8.735, 4.747], [6.077, 6.817, 5.51], [4.591, 2.052, 7.631], [5.569, 9.194, 0.795], [1.995, 9.998, 3.018], [3.456, 4.131, 6.243], [9.058, 6.051, 7.972], [10.05, 0.448, 6.864], [1.067, 7.217, 6.553], [1.258, 1.9, 2.169], [9.043, 3.055, 6.841], [4.229, 0.497, 4.256], [7.409, 4.69, 9.165], [2.011, 5.847, 0.758], [7.62, 6.698, 0.696], [7.272, 0.05, 8.176], [7.34, 5.597, 3.497], [7.978, 9.338, 0.586], [1.114, 7.734, 9.078], [6.674, 0.243, 2.818], [9.676, 3.288, 9.425], [8.546, 2.913, 4.041], [8.456, 2.548, 1.826]], "Si": [[2.665, 2.494, 1.596], [4.546, 7.96, 1.265], [4.819, 4.051, 2.755], [0.827, 0.859, 3.285], [1.94, 6.906, 7.948], [4.021, 9.579, 5.288], [4.087, 9.068, 7.62], [1.949, 4.039, 7.009]]}}, "run_times": ["melt and quench on the learned potential PET-MAD-S 1.6 (with VASP's single points, to correct its pressure), 6 runs (97 to 99 atoms): 5,435 to 9,953 s each on 4 vCPUs (AMD EPYC).", "r²SCAN+rVV10 relaxation in VASP, 6 runs (97 to 99 atoms): 179 to 467 s each on 16 vCPUs (AMD EPYC, Intel Xeon).", "r²SCAN response to a field in VASP, 4 runs (97 to 99 atoms): 398 to 755 s each on 16 vCPUs (AMD EPYC, Intel Xeon).", "r²SCAN+rVV10 force constants in VASP, 4 runs (97 to 99 atoms): 322 to 614 s each on 16 vCPUs (AMD EPYC, Intel Xeon).", "r²SCAN+rVV10 elastic constants in VASP, 5 runs (97 to 99 atoms): 405 to 591 s each on 16 vCPUs (AMD EPYC, Intel Xeon).", "HSE06 levels in VASP, 4 runs (97 to 99 atoms): 66 to 97 s each on 16 vCPUs (AMD EPYC, Intel Xeon).", "r²SCAN optical spectrum in VASP, 4 runs (97 to 99 atoms): 244 to 418 s each on 16 vCPUs (AMD EPYC, Intel Xeon).", "r²SCAN+rVV10 elastic constants in VASP, with no result: 566 s on 16 vCPUs (AMD EPYC)."]}